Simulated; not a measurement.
{"stack_from_the_bottom_up": "Ru(0001) | Al3Ti(112)", "subject": "The electrical resistance and the adhesion of a clean, sharp join of two conductors, as at the floor of a via in a chip's wiring.", "series": ["Sharp joins with Ru(0001) (what changes is the other conductor, and with it the match of the lattices)", "Sharp joins with Al3Ti(112) (what changes is the other conductor, and with it the match of the lattices)"], "method": {"structure": "Plane-wave PAW r²SCAN in our DFT code, at 0 K, with a smooth cutoff centred on 450 eV and no spin–orbit coupling. The slab has 125 atoms and 82 Å², with vacuum beyond it and a dipole correction. Its crystals share one plane lattice, at which each bulk was relaxed along the normal. Each lead's outer planes keep that bulk's spacing, and the upper ones move as one block. The rest was relaxed with 10 k-points in the plane and 0.2 eV of Gaussian smearing, without spin.", "search": "The learned potentials PET-MAD-XS and PET-MAD proposed forms, in 360 relaxations and short anneals. Those varied each crystal's translation and twin, and the number of each lead's atoms at its face (by whole formula units), which come from or go to its bulk. 2 of 2 independent searches ended within 0.01 J/m² of PET-MAD's lowest. r²SCAN relaxed 4 forms, and the lowest that kept both leads' crystals whole is given, whose start PET-MAD had put 0.02 J/m² over its own. The faces, their terminations and orientation, and the repeat were chosen, and not searched. The interfaces were kept sharp, so mixing and reaction weren't tried.", "resistance": "Landauer transmission at zero bias between two semi-infinite perfect crystals, from plane-wave PAW DFT in our DFT code, in r²SCAN, PBEsol and LAK (the meta-GGA of Lebeda, Aschebrock and Kümmel), all on one structure. The junction's potential comes from a slab of 250 atoms, with about 15 Å or more of each crystal, k-points that span 38 Å or more, a Gaussian smearing of 0.1 eV and no search for lower electronic states. Each crystal's potential comes from a bulk run of its own. The plane waves fade out smoothly around 450 eV in r²SCAN, 360 eV in PBEsol and 570 eV in LAK. The conductance per area, G, is averaged over the electrons' energies at 300 K, with the atoms at rest, and is summed over 58 inequivalent k-points in r²SCAN, on a fixed mesh of 14×8. With G₁ and G₂ the perfect crystals' ballistic conductances, the specific resistance is 1/G − (1/G₁ + 1/G₂)/2, a formula that takes the arriving electrons' directions to be randomised. 1 fΩ m² is 10⁻¹⁵ Ω m².", "adhesion": "The work of adhesion parts two materials. A bare lead is left with a perfect, pure face, for which any atoms come from or go to its bulk. Each half keeps the stack's plane lattice, and was shaken and relaxed by r²SCAN, with no search for reconstructions. The energies are single points with 22 k-points and 0.15 eV of smearing, extrapolated to none, each with a search for lower electronic states, which tries other magnetic orders in r²SCAN only. PBEsol and RPBE use r²SCAN's structures, scaled evenly to their own mean volume of the two leads."}, "checks_and_errors": {"resistance": "This method missed its lab check. On sharp joins of 27 pairs of elemental metals, the main method differed from the resistances measured in cold, mostly sputtered multilayers by a factor of 1.8 on average, with 16 too high, and several off by over threefold. A magnet counted by a quarter of the sum of its two spins' resistances. Without the 4 pairs that mix most in those samples the mean factor was 1.6. Where two pairs' measurements differ by over 75%, it ordered them rightly 83% of the time. Through a layer of h-BN it was many orders of magnitude under the one measurement, whose transferred sheet may not have been in clean contact. We found no usable measurement for a conducting liner, a residue or a compound's join. As a second code, SIESTA with TBtrans repeated 88 of our smaller junctions in PBEsol, on the same structures and by the same formula. Of those, 53 had a liner or residue, and 81 were drawn at random. It gave no result on 2 more. It hadn't finished 2 more. Our DFT code's whole resistance differed from SIESTA's by a median 1.9%, and by at most 17%.", "adhesion": "Works of adhesion missed our lab check, on 12 similar pairs, nearly all with Cu. Clean cells at 0 K differed from the measurements, most of which were made hot, by 99% of their size on average (10 too high).", "our_tests_of_these_stacks": "In 12 stacks, longer leads with refined k-points moved the resistance by under 4%, but by 9% through graphene. In eight, denser k-points moved the work by under 1%. Relaxing 4 Å more of each lead moved the work by up to 3%, and the resistance by up to 4% in six joins and by 5, 9 and 21% through three crystalline films. In 12 joins drawn at random, a search of twice the effort from another seed found a form over 0.01 J/m² lower once, by 0.02 J/m². Another orientation can change both values far more. ", "limits": "A real join is often rough, mixed or contaminated. A small repeat has no widely spaced misfit dislocations, and fixes the crystals' orientation and strain."}, "layers_in_r²SCAN": {"lower Ru": {"crystal": "hcp", "surface_cells": 13, "principal_strains_in_the_plane_percent": [1.9, -1.9], "strain_along_the_normal_percent": 0.0}, "upper Al3Ti": {"crystal": "D022", "surface_cells": 3, "principal_strains_in_the_plane_percent": [2.0, -1.8], "strain_along_the_normal_percent": 0.0, "least_angle_between_its_closest_rows_and_those_of_the_crystal_below_deg": 21}, "atoms_added_to_the_lower_and_the_upper_lead's_perfect_face": [0, 0]}, "resistance": {"by_method": {"r²SCAN": {"specific_resistance_fOhm_m2": 1.62, "conductance_per_fOhm_m2": 0.346, "perfect_crystal's_ballistic_conductance_per_fOhm_m2": {"lower Ru": 1.7, "upper Al3Ti": 0.515}, "percent_of_channels_reflected": {"lower Ru": 79.6, "upper Al3Ti": 32.8}, "percent_that_must_reflect_for_want_of_a_channel_at_the_same_wavevector_of_this_cell": {"lower Ru": 70.0, "upper Al3Ti": 0.0}, "change_in_the_resistance_on_every_other_k_point_percent": 0.9}, "PBEsol": {"specific_resistance_fOhm_m2": 1.62, "conductance_per_fOhm_m2": 0.3457, "perfect_crystal's_ballistic_conductance_per_fOhm_m2": {"lower Ru": 1.68, "upper Al3Ti": 0.512}, "percent_of_channels_reflected": {"lower Ru": 79.5, "upper Al3Ti": 32.5}, "percent_that_must_reflect_for_want_of_a_channel_at_the_same_wavevector_of_this_cell": {"lower Ru": 70.0, "upper Al3Ti": 0.0}, "change_in_the_resistance_on_every_other_k_point_percent": 1.3}, "LAK": {"specific_resistance_fOhm_m2": 1.62, "conductance_per_fOhm_m2": 0.3465, "perfect_crystal's_ballistic_conductance_per_fOhm_m2": {"lower Ru": 1.7, "upper Al3Ti": 0.517}, "percent_of_channels_reflected": {"lower Ru": 79.7, "upper Al3Ti": 32.9}, "percent_that_must_reflect_for_want_of_a_channel_at_the_same_wavevector_of_this_cell": {"lower Ru": 70.0, "upper Al3Ti": 0.0}, "change_in_the_resistance_on_every_other_k_point_percent": 0.8}}, "range_across_methods_as_percent_of_their_mean": 0.4, "what_it_adds_to_a_via_of_10_by_10_nm_in_r²SCAN_ohm": 16.2, "specific_resistance_if_the_join_scattered_every_electron_at_random_from_r²SCAN's_leads_fOhm_m2": 1.27}, "adhesion": {"lower Ru | upper Al3Ti": {"work_of_adhesion_J_m2": {"r²SCAN": 4.13, "PBEsol": 4.32, "RPBE": 3.49}, "work_functions_of_the_parted_faces_in_r²SCAN_eV": {"lower half": 4.97, "upper half": 4.17}}}, "with_copper_for_comparison": {"Cu(111) | Ru(0001)": {"specific_resistance_fOhm_m2": {"r²SCAN": 1.05, "PBEsol": 1.06, "LAK": 1.04}, "work_of_adhesion_J_m2": {"r²SCAN": 3.33, "PBEsol": 3.56, "RPBE": 2.57}}, "Cu(111) | Al3Ti(112)": {"specific_resistance_fOhm_m2": {"r²SCAN": 1.34, "PBEsol": 1.35, "LAK": 1.33}, "work_of_adhesion_J_m2": {"r²SCAN": 2.78, "PBEsol": 2.97, "RPBE": 2.19}}}, "bonds_and_charges_in_r²SCAN": {"lower Ru | upper Al3Ti": {"spacing_of_the_two_first_layers_A": 2.19, "their_ranges_of_heights_A": [0.29, 0.15], "pairs_of_the_two_materials": {"Ru-Al": {"shortest_A": 2.44, "within_3.19_A": {"per_nm2": 32.8, "mean_A": 2.73}}, "Ru-Ti": {"shortest_A": 2.34, "within_3.48_A": {"per_nm2": 17.0, "mean_A": 3.04}}}, "atoms_at_the_interface": {"lower Ru": {"Ru": {"atoms": 13, "mean_hirshfeld_moment_muB": 0.0}}, "upper Al3Ti": {"Ti": {"atoms": 3, "mean_hirshfeld_moment_muB": 0.0}, "Al": {"atoms": 9, "mean_hirshfeld_moment_muB": 0.0}}}}, "the leads' deeper relaxed planes": {"lower Ru": {"Ru": {"atoms": 26, "mean_hirshfeld_moment_muB": 0.0}}, "upper Al3Ti": {"Ti": {"atoms": 6, "mean_hirshfeld_moment_muB": 0.0}, "Al": {"atoms": 18, "mean_hirshfeld_moment_muB": 0.0}}}}, "notes": ["r²SCAN found moments of up to 0.7 μB in the stack and 0.7 μB in the upper half, counting the slab's far faces. The other methods' single points lost them, so those moments may be an artefact of r²SCAN."], "structure": {"about": "The relaxed slab. Its first 26 atoms and its next 24 are perfect crystal, which the lower and the upper lead continue.", "cell_A": [[7.2819, 0.0, 0.0], [2.7637, 11.2983, 0.0], [0.0, 0.0, 33.0]], "atoms_A": [["Ru", -0.007, -0.001, 8.631], ["Ru", 6.793, 2.606, 8.631], ["Ru", 6.31, 5.213, 8.631], ["Ru", 5.828, 7.821, 8.631], ["Ru", 5.345, 10.428, 8.631], ["Ru", 2.099, 1.737, 8.631], ["Ru", 1.616, 4.344, 8.631], ["Ru", 8.416, 6.952, 8.631], ["Ru", 7.933, 9.559, 8.631], ["Ru", 4.687, 0.868, 8.631], ["Ru", 4.204, 3.475, 8.631], ["Ru", 3.722, 6.082, 8.631], ["Ru", 3.239, 8.69, 8.631], ["Ru", 3.794, 10.141, 6.5], ["Ru", 0.548, 1.45, 6.5], ["Ru", 7.347, 4.057, 6.5], ["Ru", 6.865, 6.664, 6.5], ["Ru", 6.382, 9.272, 6.5], ["Ru", 3.136, 0.581, 6.5], ["Ru", 2.654, 3.188, 6.5], ["Ru", 2.171, 5.795, 6.5], ["Ru", 8.97, 8.403, 6.5], ["Ru", 8.488, 11.01, 6.5], ["Ru", 5.242, 2.319, 6.5], ["Ru", 4.759, 4.926, 6.5], ["Ru", 4.277, 7.533, 6.5], ["Ti", 9.155, 8.977, 24.072], ["Ti", 5.806, 5.211, 24.072], ["Ti", 2.458, 1.444, 24.072], ["Al", 3.84, 7.094, 24.072], ["Al", 7.773, 3.327, 24.072], ["Al", 7.188, 10.86, 24.072], ["Al", 8.461, 6.15, 24.069], ["Al", 5.113, 2.384, 24.069], ["Al", 4.528, 9.916, 24.069], ["Al", 3.152, 4.271, 24.074], ["Al", 7.085, 0.505, 24.074], ["Al", 6.5, 8.037, 24.074], ["Ti", 4.779, 8.187, 26.359], ["Ti", 1.431, 4.421, 26.359], ["Ti", 5.364, 0.654, 26.359], ["Al", 6.746, 6.304, 26.359], ["Al", 3.398, 2.537, 26.359], ["Al", 2.813, 10.07, 26.359], ["Al", 4.085, 5.36, 26.356], ["Al", 0.737, 1.594, 26.356], ["Al", 7.434, 9.126, 26.356], ["Al", 6.058, 3.481, 26.361], ["Al", 5.473, 11.013, 26.361], ["Al", 2.125, 7.247, 26.361], ["Ru", 3.769, 10.119, 15.014], ["Ru", 0.627, 1.539, 14.985], ["Ru", 7.258, 4.043, 15.088], ["Ru", 6.857, 6.73, 15.03], ["Ru", 6.35, 9.297, 15.051], ["Ru", 3.149, 0.555, 15.023], ["Ru", 2.677, 3.201, 14.98], ["Ru", 2.241, 5.75, 15.029], ["Ru", 8.978, 8.364, 15.099], ["Ru", 8.597, 11.007, 15.068], ["Ru", 5.204, 2.275, 14.955], ["Ru", 4.801, 4.971, 15.032], ["Ru", 4.295, 7.54, 14.813], ["Ru", 0.014, 0.021, 12.88], ["Ru", 6.782, 2.609, 12.899], ["Ru", 6.333, 5.239, 12.88], ["Ru", 5.866, 7.835, 12.867], ["Ru", 5.336, 10.429, 12.889], ["Ru", 2.122, 1.749, 12.896], ["Ru", 1.599, 4.348, 12.91], ["Ru", 8.426, 6.94, 12.934], ["Ru", 7.942, 9.561, 12.94], ["Ru", 4.696, 0.843, 12.892], ["Ru", 4.229, 3.481, 12.895], ["Ru", 3.717, 6.061, 12.855], ["Ru", 3.217, 8.711, 12.86], ["Ru", 3.794, 10.151, 10.762], ["Ru", 0.554, 1.459, 10.759], ["Ru", 7.347, 4.058, 10.776], ["Ru", 6.881, 6.67, 10.757], ["Ru", 6.394, 9.287, 10.767], ["Ru", 3.144, 0.584, 10.771], ["Ru", 2.658, 3.196, 10.776], ["Ru", 2.163, 5.797, 10.758], ["Ru", 8.957, 8.399, 10.772], ["Ru", 8.497, 11.006, 10.776], ["Ru", 5.238, 2.314, 10.758], ["Ru", 4.774, 4.923, 10.762], ["Ru", 4.278, 7.538, 10.762], ["Ti", 4.874, 0.102, 17.216], ["Ti", 4.375, 7.589, 17.154], ["Ti", 1.06, 3.787, 17.206], ["Al", 2.374, 9.528, 17.192], ["Al", 6.249, 5.541, 17.174], ["Al", 2.943, 1.915, 17.141], ["Al", 7.068, 8.449, 17.247], ["Al", 3.578, 4.686, 17.181], ["Al", 0.232, 0.844, 17.286], ["Al", 1.632, 6.653, 17.238], ["Al", 5.678, 2.872, 17.274], ["Al", 5.086, 10.373, 17.171], ["Ti", 3.351, 10.544, 19.51], ["Ti", 7.266, 6.773, 19.481], ["Ti", 3.904, 3.024, 19.481], ["Al", 5.31, 8.656, 19.496], ["Al", 1.949, 4.909, 19.521], ["Al", 5.879, 1.133, 19.533], ["Al", 2.635, 7.733, 19.483], ["Al", 6.584, 3.954, 19.516], ["Al", 3.219, 0.195, 19.506], ["Al", 4.609, 5.838, 19.48], ["Al", 1.263, 2.064, 19.501], ["Al", 7.968, 9.618, 19.508], ["Ti", 6.25, 9.763, 21.774], ["Ti", 2.903, 6.004, 21.771], ["Ti", 6.833, 2.233, 21.78], ["Al", 8.212, 7.88, 21.777], ["Al", 4.858, 4.11, 21.782], ["Al", 1.52, 0.348, 21.788], ["Al", 5.552, 6.941, 21.775], ["Al", 2.198, 3.176, 21.782], ["Al", 8.9, 10.707, 21.793], ["Al", 7.531, 5.06, 21.794], ["Al", 4.178, 1.291, 21.793], ["Al", 3.602, 8.819, 21.784]]}, "run_times": ["r²SCAN relaxation of a bulk crystal, in our DFT code (2 atoms): 7 s on 8 vCPUs (AMD EPYC).", "r²SCAN relaxation of a bulk crystal, in our DFT code (4 atoms): 20 s on 16 vCPUs (Intel Xeon).", "r²SCAN relaxation of the bulk crystals on their common plane lattice, in our DFT code (4 atoms): 62 s on 16 vCPUs (AMD EPYC).", "search for the stack's forms with the learned potentials PET-MAD-XS and PET-MAD, 2 runs (125 atoms): 440 to 483 s each on 16 vCPUs (AMD EPYC, Intel Xeon).", "r²SCAN relaxation of the stack, in our DFT code, 4 runs (125 atoms): 294 to 3,970 s each on 16 vCPUs (AMD EPYC, Intel Xeon).", "r²SCAN single point, in our DFT code (125 atoms): 82 s on one H100.", "r²SCAN relaxation of one of the parted halves, in our DFT code, 3 runs (60 to 65 atoms): 72 to 187 s each on 16 vCPUs (AMD EPYC, Intel Xeon).", "r²SCAN single point, in our DFT code, 3 runs (60 to 65 atoms): 589 to 780 s each on 16 vCPUs (AMD EPYC, Intel Xeon).", "PBEsol relaxation of a bulk crystal, in our DFT code (2 atoms): 10 s on 8 vCPUs (AMD EPYC).", "PBEsol relaxation of a bulk crystal, in our DFT code (4 atoms): 31 s on 16 vCPUs (Intel Xeon).", "PBEsol single point, in our DFT code, 2 runs (60 to 65 atoms): 126 to 338 s each on 16 vCPUs (AMD EPYC).", "RPBE relaxation of a bulk crystal, in our DFT code (2 atoms): 7 s on 8 vCPUs (AMD EPYC).", "RPBE relaxation of a bulk crystal, in our DFT code (4 atoms): 55 s on 16 vCPUs (Intel Xeon).", "RPBE single point, in our DFT code, 2 runs (60 to 65 atoms): 203 to 563 s each on 16 vCPUs (AMD EPYC, Intel Xeon).", "PBEsol single point, in our DFT code (125 atoms): 22 s on one H100.", "RPBE single point, in our DFT code (125 atoms): 25 s on one H100.", "r²SCAN transmission in our DFT code (250 atoms): 115 s on one H100.", "PBEsol transmission in our DFT code (250 atoms): 97 s on one H100.", "LAK transmission in our DFT code (250 atoms): 155 s on one H100."]}